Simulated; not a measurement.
{"formula": "Y2Sn3", "space_group": "P-1", "property": "relaxed structure and formation energy", "method": {"name": "r²SCAN", "program": "dft", "known_error": "On alloys and other crystals with few anions or none in our tests, it missed measured formation enthalpies by 0.05 eV per atom and volumes by 1.5% on average. Its competing phases and elements may have used any of our builds. Put on one zero, their energies agreed within 0.13 meV per atom in nine of ten, but about one magnetic run in fifty ended in another state."}, "notes": ["A learned potential took the relaxation's first steps, and DFT finished it. No distortion of lower symmetry was looked for, except any that an order of spins or orbitals brings, so the crystal may be unstable against one.", "The values with spin–orbit coupling rest on a further run, with no atom moved. All the others leave it out.", "The hull is built from a list of measured and predicted phases of these elements, in the same method. Most of those were relaxed by a learned potential and then loosely by DFT, which in a few left the potential's cell as it was.", "In our tests the cohesive energies of 22 transition metals missed by 0.4 eV per atom on average, and a compound carries its elements' errors in proportion.", "The states at the Fermi level are averaged over about 0.1 eV.", "A label such as Y1 counts that element's sites, in the structure's order.", "The formation energy is relative to hcp Y (ferromagnetic in r²SCAN, unlike the real metal; the moments lower that metal by about 40 meV per Y atom) and grey Sn.", "Our list of phases has no other structure of this formula, so none was compared.", "r²SCAN puts grey tin, the reference for Sn, about 0.1 eV per atom too far below white tin, the metal (against the real difference in Mehl et al., arXiv:2010.07168). So a metal's formation energy can be about 0.1 eV too high for each Sn atom, as our fit to measured intermetallics also finds, with a wide scatter. That changes its energy above the hull only where elemental Sn is a competing phase."], "structure": {"cell": {"a": 6.281, "b": 8.38, "c": 10.979, "alpha": 107.74, "beta": 96.97, "gamma": 100.6}, "sites": [["Y", "2i", 0.0382, 0.2474, 0.4365], ["Y", "2i", 0.1283, 0.2497, 0.8851], ["Y", "2i", 0.3317, 0.5329, 0.2474], ["Y", "2i", 0.4451, 0.0732, 0.1628], ["Sn", "2i", 0.0434, 0.852, 0.8816], ["Sn", "2i", 0.1736, 0.5284, 0.7222], ["Sn", "2i", 0.2198, 0.9066, 0.3618], ["Sn", "2i", 0.3217, 0.1034, 0.6405], ["Sn", "2i", 0.3554, 0.6647, 0.0037], ["Sn", "2i", 0.4392, 0.6688, 0.5551]], "relaxed_in": "r²SCAN", "before_relaxation": {"source": "a guess, made by putting other elements into another crystal's structure, and relaxing or resizing it with learned potentials", "space_group": "P-1", "cell": {"a": 6.3, "b": 8.293, "c": 10.974, "alpha": 106.91, "beta": 96.58, "gamma": 100.31}, "sites": [["Y", "2i", 0.0426, 0.2521, 0.4405], ["Y", "2i", 0.1305, 0.2505, 0.885], ["Y", "2i", 0.3337, 0.5343, 0.2506], ["Y", "2i", 0.4409, 0.072, 0.1627], ["Sn", "2i", 0.0449, 0.8516, 0.8815], ["Sn", "2i", 0.1695, 0.5278, 0.7257], ["Sn", "2i", 0.2167, 0.9045, 0.3606], ["Sn", "2i", 0.3239, 0.1, 0.6406], ["Sn", "2i", 0.3608, 0.6639, 0.0053], ["Sn", "2i", 0.4354, 0.6666, 0.5568]]}}, "values": {"formation_energy_eV_per_atom": -0.691, "energy_above_hull_meV_per_atom": 34, "cohesive_energy_eV_per_atom": 4.3, "band_gap_eV": 0.0, "states_at_fermi_level_per_eV_per_atom": 0.47, "unenhanced_sommerfeld_coefficient_mJ_per_K2_per_mol_of_atoms": 1.11, "density_g_per_cm3": 6.68, "volume_Å3_per_atom": 26.56, "magnetic_order": "none", "formation_energy_with_spin_orbit_eV_per_atom": -0.692, "band_gap_with_spin_orbit_eV": 0.0, "states_at_fermi_level_with_spin_orbit_per_eV_per_atom": 0.47, "dimensions_of_bonding": 3, "is_polar": false, "nearest_neighbours_Å": {"Sn–Sn": 2.9, "Y–Sn": 3.03}, "neighbours": {"Y1": "10 Sn at 3.17 to 3.69 Å", "Y2": "8 Sn at 3.03 to 3.52 Å and 4 Y at 3.87 to 4.11 Å", "Y3": "9 Sn at 3.16 to 3.73 Å and 4 Y at 3.87 to 4.04 Å", "Y4": "9 Sn at 3.10 to 3.50 Å and 3 Y (1 at 3.61, 1 at 3.90 and 1 at 3.96 Å)", "Sn1": "3 Sn (1 at 3.06, 1 at 3.14 and 1 at 3.18 Å) and 7 Y at 3.18 to 3.50 Å", "Sn2": "3 Sn (1 at 2.94, 1 at 2.98 and 1 at 3.06 Å) and 6 Y at 3.20 to 3.50 Å", "Sn3": "5 Sn (2 at 2.90 to 2.92 and 3 at 3.38 to 3.64 Å) and 5 Y at 3.03 to 3.32 Å", "Sn4": "4 Sn (2 at 2.90 to 2.92 and 2 at 3.38 to 3.57 Å) and 5 Y at 3.09 to 3.33 Å", "Sn5": "3 Sn (1 at 2.94, 1 at 3.14 and 1 at 3.56 Å) and 7 Y at 3.19 to 3.73 Å", "Sn6": "6 Sn (2 at 2.98 to 3.00 and 4 at 3.57 to 3.71 Å) and 6 Y at 3.10 to 3.69 Å"}, "lowest_mixture_of_other_formulas": [{"formula": "YSn2", "space_group": "Cmcm", "share_of_atoms": 0.6, "formation_energy_eV_per_atom": -0.639, "structure_is_from": "the Materials Project"}, {"formula": "YSn", "space_group": "Cmcm", "share_of_atoms": 0.4, "formation_energy_eV_per_atom": -0.853, "structure_is_by_analogy": true}], "energy_above_that_mixture_meV_per_atom": 34}, "notes_on_the_results": {"notes": ["The relaxed crystal is itself among the listed phases, one built by analogy with a form of Ce₂Sn₃.", "No lower state came from starting with parallel or opposed spins."]}, "run_times": {"relaxation_and_ground_state": ["The learned potential PET-MAD, first guess at the structure, which DFT may not use (20 atoms): 19 s on 4 vCPUs (AMD EPYC).", "r²SCAN single point, 15 runs (20 atoms): from 14 s to 60 s (both of those: 72 k-points, spin-polarised, light settings) on 16 vCPUs, summing to 7.1 min.", "r²SCAN relaxation (20 atoms, 72 k-points, 6 steps): 21 s on 16 vCPUs (AMD EPYC).", "r²SCAN single point with band energies (20 atoms, 96 k-points, bands at 250 k-points): 29 s on 16 vCPUs (AMD EPYC).", "r²SCAN single point with density of states (20 atoms, 45 k-points, 360-point k-mesh for the density of states): 27 s on 16 vCPUs (Intel Xeon).", "r²SCAN+SOC single point with density of states (20 atoms, 45 k-points, 360-point k-mesh for the density of states): 2.6 min on 16 vCPUs (Intel Xeon).", "Together these used 2.9 vCPU-hours."]}}